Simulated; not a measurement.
{"fragment": "SiH4", "formula": "SiH4", "covered_by": "Cl*, 6 in the cell, or 6.0 a nm²", "face": "Rh(111)", "about": "Part of a network of reactions for the thermal atomic layer deposition of Rh on itself. The slab was cut from the crystal at rev-vdW-DF2's lattice (a = 3.811 Å), and is 6.6 Å thick, with its lowest 50% of atoms held. In rev-vdW-DF2's tests of this slab with Cl, CO and an adatom, a finer k-mesh than the energies' moved an energy of adsorption by up to 0.01 eV (0.6%), a wider cell (where the site was the same) by 0.04 eV (2.1%), and more held layers by 0.06 eV (3.0%), where the percentages are of those energies' mean size. The clean slab has no moment in rev-vdW-DF2, but r²SCAN+rVV10 has a magnetic state that is 3 meV an atom lower, which isn't used.", "method": "Plane-wave PAW DFT in our DFT code. rev-vdW-DF2 made the structures and vibrations, from starts that learned potentials proposed, and r²SCAN+rVV10, optB88-vdW and RPBE are single points on those structures. optB88-vdW is close kin to rev-vdW-DF2, so their agreement shows little. RPBE has no dispersion, so it binds large fragments too weakly, to the slab and to each other. A star marks what is adsorbed. Energies are electronic, with no zero-point energy unless they say so. PET-MAD ran with D3 dispersion. The slab is Rh64, with its lowest 32 atoms held, in a cell of 1.01 nm² by 25 Å, with a dipole correction. Its k-mesh is 2×2 shifted for structures and 3×3 shifted for energies, which are extrapolated from a Gaussian smearing of 0.2 eV. Each energy had a search for lower electronic states. rev-vdW-DF2's also tested for a magnet, and the other methods have spin only where it found one. In a bond or a structure the slab's atoms are marked (s) and the layer's (l), and z is from the slab's highest atom under the layer alone. Atoms count as bonded within 1.22 times the sum of their covalent radii plus 0.1 Å, and hollows of different stacking aren't told apart. Wavenumbers are with the slab held still, so by the reduced mass the stretch of a bond to one of its atoms is too low, by up to about half where that atom is much the lighter. The layer is held still too, so the stretch of a heavy atom's bond to one of its light atoms can be several times too low. The layer's copies are spectators, and whatever the equation names is added to them. Every structure has that same count, which stay whole on the slab but are arranged anew, and its energy is taken against the layer alone, as its own search arranged it, which needn't be the lowest way. What is added can squeeze the spectators into the rest of a small cell, which can cost more than on a wide face at this coverage. Only a metal atom that is added, bare or in a complex, may bond to spectators, and not if one of its ligands is their like. Any other bond to one counts as another species, and so as another step. Whether such a layer would form, or last at a process's temperature, isn't tested here.", "the_layer_alone_in_rev-vdW-DF2": {"copies_by_their_bonds": {"Cl to 3 Rh": 4, "Cl to 2 Rh": 2}}, "known_errors": ["Against 9 binding energies of H, O and small molecules on Ru, Rh and Ir, derived from measurements, the mean absolute error was 0.33 eV (29% of the mean size) in rev-vdW-DF2, 0.49 (43%) in r²SCAN+rVV10, 0.33 (29%) in optB88-vdW and 0.29 (25%) in RPBE. In rev-vdW-DF2, all of them were too strong. RPBE's error is mostly that of NH₃ and two alkanes, which it binds too weakly or not at all. In rev-vdW-DF2, 7 differences between them of over 0.2 eV (0.61 on average) were 25% off, and 100% had the right sign. So rev-vdW-DF2 missed our pass mark (0.2 eV and 25%, with differences under 50% off and 85% right in sign). Trends between faces are barely tested. No measured case had a halogen, a precursor or a large ligand, or was on Mo or a compound.", "That check is of clean faces. Among spectators only two values were checked, water's binding among O on Ru and CO's barrier to burning among O on Rh (with 0.44 of a layer, against the measured 0.5), and the mean absolute error was 0.18 eV (20% of the mean size) in rev-vdW-DF2, 0.33 (37%) in r²SCAN+rVV10, 0.18 (21%) in optB88-vdW and 0.27 (30%) in RPBE. These are too few for a pass.", "A lower arrangement may exist. A fragment that is no step's reactant has seldom had such a start.", "Of 161 random states and tops on covered faces, a search twice as long from another seed found one lower by over 0.1 eV for 29 (18%), by 1.12 eV at most, and only a higher one for 25. It found one for 1 of the 2 that had none.", "In 14 random cases with no spin in the narrower cells, VASP's r²SCAN+rVV10 gave the saddles' heights over their two ends within 0.008 eV of this program's on average (1.0% of their mean size), and 0.04 eV at worst."], "search": "The learned potential PET-MAD relaxed 56 starts, and then 32 changes to the lowest. The starts brought the free molecule down onto the layer or into a hole in it, so a lower form may lie behind a barrier. Some were set aside, as it broke up (26 starts). Another learned potential relaxed the lowest again. DFT relaxed 6 of the proposed structures.", "reaction": "SiH4(g) → SiH4*", "its_energy_eV": {"covered": {"rev-vdW-DF2": -1.4, "r²SCAN+rVV10": -1.68, "optB88-vdW": -1.28, "RPBE": -0.53, "range": "1.15 eV, 94% of their mean size (0.40 eV without RPBE)", "signs": "agree"}}, "entrance": "PET-MAD pressed the molecule through the layer onto the slab and lifted it off in several ways, and DFT relaxed only the highest point of the lowest one or two, with the height of its centre held and springs that keep its bonds from stretching far, which can raise it. A point whose layer then moved by over 0.8 Å is passed over, so the easiest way in may be lower. It lay 2.6 Å from the slab, and at -0.15 eV against the free molecule in rev-vdW-DF2. So no clear barrier over the gas was seen, but the potential may hide one further in. The layer moved by up to 0.7 Å in that relaxation, so a point further in may lie higher.", "in_rev-vdW-DF2": {"bonded": "Si to 2 Rh; H to 1 Rh (×2)", "bonds_to_the_slab_Å": {"Si1–Rh(s)": [2.35, 2.38], "H2–Rh(s)": [1.62], "H3–Rh(s)": [1.61]}, "own_bonds_Å": {"Si1–H2": 1.82, "Si1–H3": 1.88, "Si1–H4": 1.49, "Si1–H5": 1.49}, "bader_charge_e": 0.51, "bader_charges_e": {"Si1": 2.13, "H2": -0.2, "H3": -0.17, "H4": -0.63, "H5": -0.63}, "work_function_eV": {"the_layer_alone": 5.45, "with_it": 5.58}, "wavenumbers_cm-1": "144 188 290 312 363 519 562 591 728 794 947 1783 1864 2142 2162", "to_the_nearest_spectators_Å": ["H2–Cl(l) 2.39", "H3–Cl(l) 2.80", "H3–Cl(l) 3.11"], "structure_Å": "Si1 0.00 0.00 2.01; H2 1.79 0.01 1.65; H3 -1.84 -0.12 1.61; H4 -0.04 1.21 2.88; H5 -0.01 -1.17 2.94; Rh(s) -1.34 -0.08 0.08; Rh(s) 1.39 -0.05 0.08; Cl(l) 4.07 -0.25 2.34; Cl(l) -3.98 1.67 1.85; Cl(l) -3.95 -2.38 1.97"}, "notes": ["On the clean face it relaxed to SiH* + 3 H*."], "doubts": ["Some of these results are doubtful; see the notes after them."], "notes_on_the_results": {"doubts": ["SiH4* has a pose 0.18 eV lower in rev-vdW-DF2 that counts as broken, though its Si–H distance is only 1.96 Å, so its energy depends on where a bond is taken to end.", "In rev-vdW-DF2 4 of 6 starts of SiH4* didn't stay as they were. The lowest of those became SiH3* + H*, 0.43 eV below the given state, which may be short-lived.", "On PET-MAD 26 of 56 starts of SiH4* broke up, so it may split where it reaches the slab, as most of those starts put it in a ready hole in the layer. Its state is only the lowest that stayed whole."]}, "run_times": ["a search for a fragment's layers with the learned potential PET-MAD (80 atoms): 1,320 s on 16 vCPUs (AMD EPYC).", "anneals by molecular dynamics, and relaxations with a learned potential, and not DFT (70 atoms): 82 s on one shared H100.", "relaxations with a learned potential, and not DFT, 2 runs (70 to 75 atoms): 1 s each on one shared H100.", "rev-vdW-DF2 relaxation of a slab in our DFT code, 10 runs (70 to 75 atoms): 43 to 314 s each on 16 vCPUs (AMD EPYC, Intel Xeon).", "rev-vdW-DF2 single point on a slab in our DFT code, with a search for lower electronic states, 5 runs (70 to 75 atoms): 23 to 735 s each on 16 vCPUs (AMD EPYC, Intel Xeon).", "a search for a fragment's poses with the learned potential PET-MAD (69 atoms): 144 s on 16 vCPUs (AMD EPYC).", "a search for a fragment's poses among spectators with the learned potential PET-MAD (75 atoms): 791 s on 16 vCPUs (Intel Xeon).", "r²SCAN+rVV10 single point on a slab in our DFT code, with a search for lower electronic states, 3 runs (70 to 75 atoms): 138 to 498 s each on 16 vCPUs (AMD EPYC, Intel Xeon).", "optB88-vdW single point on a slab in our DFT code, with a search for lower electronic states, 3 runs (70 to 75 atoms): 42 to 191 s each on 16 vCPUs (AMD EPYC, Intel Xeon).", "RPBE single point on a slab in our DFT code, with a search for lower electronic states, 3 runs (70 to 75 atoms): 34 to 134 s each on 16 vCPUs (AMD EPYC, Intel Xeon).", "rev-vdW-DF2 force constants of an adsorbate by finite differences in our DFT code (75 atoms): 371 s on 16 vCPUs (AMD EPYC).", "rev-vdW-DF2 relaxation with a molecule's height held in our DFT code, with the learned potential PET-MAD choosing the steps, 2 runs (75 atoms): 141 to 200 s each on 16 vCPUs (AMD EPYC, Intel Xeon)."]}